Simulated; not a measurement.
{"formula": "ZrPdIn", "space_group": "P-62m", "property": "orbital make-up of the electronic states", "method": {"name": "r²SCAN, with Löwdin's projections of the states", "program": "our DFT code", "known_error": "In our tests on 61 crystals, our DFT code and VASP agreed within 0.05 eV on a centre and 1 point on a share nine times in ten, but another choice of orbitals often changes a share by 10 to 60% of itself, and typically moves a centre by 0.1 eV, or by 0.3 for an early metal's d and 0.7 for a metal's p."}, "notes": ["Our DFT code projects the states on free atoms' orbitals, made orthogonal by Löwdin's method, and our own script averages over energy, so counts and shares are approximate.", "A shell's centre is the mean energy of the middle 80% of its filled states, over all its element's atoms, and its marks are the means around their 10% and 90% points. Its count includes its share of the bonds, so a formally empty shell has one too.", "Energies are from the Fermi level, and states are counted down to −12 eV, or −17 for Zr 4d, In 5s and In 5p. A shell may have gaps between its marks, so its centre is a mean and needn't be a level. Weight in a distant band can pull a mark far out, and the centre too.", "Densities of states are of both spins, and are converged to about 5%, except beside narrow peaks and in dips. Those at the Fermi level are averaged over about 0.1 eV, so beside a steep edge they take in its tail.", "The rest of the states lies in shells that aren't named, such as most elements' outer s, or in no orbital, as between the atoms. Most metals' empty p shells aren't projected on, so their neighbours' counts and shares take in part of that weight.", "These states are calculated without spin–orbit coupling, which would split In 5p."], "caution": "The crystal's structure or ground state is in some doubt; see the notes after the results.", "structure": {"cell": {"a": 7.513, "c": 3.579}, "sites": [["Zr", "3f", 0.3988, 0, 0], ["Pd", "1a", 0, 0, 0], ["Pd", "2d", "1/3", "2/3", 0.5], ["In", "3g", 0.7312, 0, 0.5]], "relaxed_in": "r²SCAN", "starting_structure": "a calculated one from the Alexandria database"}, "values": {"filled_shells": {"Zr 4d": {"electrons_per_atom": 2.9, "centre_eV": -2.29, "lower_mark_eV": -5.3, "upper_mark_eV": -0.4}, "Pd 4d": {"electrons_per_atom": 9.2, "centre_eV": -3.87, "lower_mark_eV": -4.8, "upper_mark_eV": -2.6}, "In 5s": {"electrons_per_atom": 1.1, "centre_eV": -6.36, "lower_mark_eV": -8.2, "upper_mark_eV": -2.3}, "In 5p": {"electrons_per_atom": 2.4, "centre_eV": -2.85, "lower_mark_eV": -5.9, "upper_mark_eV": -0.7}}, "states_at_the_fermi_level_per_eV_per_atom": 0.44, "mean_states_per_eV_per_atom_in_ranges_from_the_fermi_level": {"−1.5 to 0 eV": 0.57, "−0.3 to 0 eV": 0.32, "0 to 0.3 eV": 0.72, "0 to 1.5 eV": 0.77}, "shares_at_the_fermi_level_percent": {"Zr 4d": 66, "Pd 4d": 14, "In 5p": 10, "In 5s": 1, "the rest": 8}, "states_at_the_fermi_level_per_eV_per_atom_of_its_element": {"Zr 4d": 0.87, "Pd 4d": 0.19, "In 5s": 0.019, "In 5p": 0.14}}, "ground_state": {"method": "r²SCAN", "program": "our DFT code", "energy_above_hull_meV_per_atom": 7, "magnetic_order": "none"}, "notes_on_the_results": {"notes": ["Within 1.5 eV of the Fermi level the density of states, per eV and atom and averaged over about 0.1 eV, is highest (1.20) at +0.85 eV. Within 1.5 eV of the Fermi level it is lowest (0.24) at +0.55 eV.", "The remaining notes are on the crystal's structure and ground state.", "The crystal lies 7 meV per atom above another structure of this formula, one from our own calculations in space group P-62c."]}, "run_times": {"this_property": ["Our DFT code, r²SCAN single point with density of states (9 atoms, 360 k-points, 1,800-point k-mesh for the density of states): 26 s on 16 vCPUs (AMD EPYC)."]}}